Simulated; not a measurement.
{"formula": "Cs2ThI2Br4", "space_group": "I4/mmm", "property": "refractive index and optical absorption", "method": {"name": "r²SCAN+rVV10 by independent particles, moved to HSE06's gap, without excitons, local fields, phonons or spin–orbit coupling", "program": "dft", "known_error": "In our tests on 54 crystals with direct gaps over 1.2 eV, it missed the refractive index measured below the gap by 3% on average, while Abbe numbers were about a quarter too high, and absorption near the edge was often only half the measured."}, "notes": ["If p, d or f levels of I form a band edge, spin–orbit coupling mixes them, which can brighten a weak or forbidden transition, though not one that parity forbids.", "The onsets rest on HSE06's gap, which is too narrow in such halides, and leave out excitons, which lower a real edge and so take back part of that error. In our tests on five, that gap lay from 1.5 eV under the measured edge of absorption to 0.3 above it.", "The remaining notes are on the crystal's structure and ground state.", "The gap of a halide in r²SCAN+rVV10 is typically 25 to 35% too narrow, by our tests.", "With spin–orbit coupling a gap in r²SCAN+rVV10 is usually too narrow, so it needn't be nearer the real one than the gap without."], "caution": "Some of these results are doubtful; see the notes after them.", "structure": {"cell": {"a": 8.015, "c": 11.608}, "sites": [["Cs", "4d", 0, 0.5, 0.25], ["Th", "2a", 0, 0, 0], ["I", "4e", 0, 0, 0.2648], ["Br", "8h", 0.2491, 0.2491, 0]], "relaxed_in": "r²SCAN+rVV10", "starting_structure": "a calculated one from the Alexandria database"}, "values": {"refractive_index_at_long_wavelengths": 1.88, "electronic_permittivity": 3.52, "refractive_index_at_589_nm": 1.93, "refractive_index_at_589_nm_by_polarisation": {"across c": 1.91, "along c": 1.96}, "birefringence_at_long_wavelengths": 0.04, "birefringence_at_589_nm": 0.051, "abbe_number": 23, "onset_of_direct_absorption_at_1_per_μm_eV": 4.67, "onset_above_band_gap_eV": 0.19, "onset_of_direct_absorption_at_10_per_μm_eV": 4.81, "direct_absorption_at_589_nm_per_μm": 0, "efficiency_of_an_ideal_solar_cell_0.5_μm_thick_by_direct_absorption_percent": 0.0}, "ground_state": {"method": "r²SCAN+rVV10", "program": "dft", "energy_above_hull_meV_per_atom": 7, "magnetic_order": "none"}, "notes_on_the_results": {"notes": ["Every transition is moved up by 0.54 eV, which makes the least direct gap 4.48 eV, as in HSE06. That is also its band gap.", "The transition across r²SCAN+rVV10's least direct gap, at Γ, is weak: its Kane energy 2|p|²/m is 0.02 eV, as a mean over polarisations (0.03 across c and 0.00 along c). That is summed over the 2 transitions within about 0.03 eV of the lowest. The first transition at that point whose mean Kane energy is 1 eV or more lies 0.26 eV higher.", "The polarisations' onsets lie close together: their spread, from where one reaches 1 per μm to where all do, is 0.07 eV.", "Up to 11 eV, the mean ε₂, smoothed by 0.1 eV, has peaks of 4.1 at 5.2 eV, 3.3 at 6.0 eV, 6.0 at 7.7 eV and 4.1 at 9.2 eV.", "Spin–orbit coupling, which is left out, narrows the least direct gap by 0.29 eV, and may move the onsets by as much."]}, "run_times": {"this_property": ["HSE06 single point with band energies (9 atoms, 16 k-points, bands at 2 k-points): 13 s on 16 vCPUs (AMD EPYC).", "r²SCAN+rVV10 single point with independent-particle optics (9 atoms, 75 k-points, 121 bands, k·p interpolation between the k-points): 83 s on 4 vCPUs (Intel Xeon).", "r²SCAN+rVV10 single point with independent-particle optics (9 atoms, 75 k-points, 1 k-point for the optics, 41 empty bands): 40 s on 4 vCPUs (Intel Xeon).", "Together these used 12 vCPU-minutes."]}}